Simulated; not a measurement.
{"formula": "Sc2O3", "space_group": "Ia-3", "property": "a dopant's or impurity's charge states, levels and formation energy", "of": {"defect": "Ta on Sc's site", "site": ["Sc", "24d", 0.2859, 0, 0.25]}, "series": ["Guests on Sc's site in Sc2O3 (Ia-3)", "Ta on Sc's site in different crystals"], "results": {"r²SCAN": {"method": {"name": "r²SCAN supercell at one k-point, searched from several starting structures in PBEsol, corrected for its size, and set against HSE06's band edges, with the energies of the states that are stable or nearly so from a larger supercell of 160 atoms", "program": "VASP 6.6.1 for the supercells and the alignment of the band edges, and our DFT code for the host's permittivities, gap in HSE06 and competing phases, with our own scripts for the search, the relaxations and the size correction", "known_error": "As it's run here, against 33 measured levels of 4d and 5d metals on a site (21 in Si or Ge), this method was 0.18 eV off on average, or 14% of the gap (35% at worst), and mostly too high, where guessing mid-gap is 26% off. Any that it didn't find in the gap (5) count as at its edge. That passed our mark. The tests of the method as it's run here weren't blind: the calculation, and our rules for which values count, were refined after results on those cases had been seen, though nothing was fitted to them. Formation energies were checked only for 8 interstitial 3d metals in Si, and were 0.43 eV (16%) from measured ones on average, and mostly too low.", "formation_energies": "They are VASP's, all lowered by 0.05 eV, which is our DFT code's difference from it on single points at a charge of +2, each with its own elements. That is because VASP's PAW files here are lighter."}, "values": {"host_band_gap_in_HSE06_eV": 5.69, "stable_charges": [2, 1, 0, -1, -2, -3], "transition_levels": [{"charges": "+2/+1", "above_valence_band_eV": 4.53, "below_conduction_band_eV": 1.16}, {"charges": "+1/0", "above_valence_band_eV": 4.64, "below_conduction_band_eV": 1.05}, {"charges": "0/-1", "above_valence_band_eV": 4.98, "below_conduction_band_eV": 0.72}, {"charges": "-1/-2", "above_valence_band_eV": 5.41, "below_conduction_band_eV": 0.28}, {"charges": "-2/-3", "above_valence_band_eV": 5.67, "below_conduction_band_eV": 0.02}], "formation_energy_with_fermi_level_at_valence_band_top_eV": {"+2": -7.56, "+1": -3.02, "0": 1.62, "-1": 6.6, "-2": 12.01, "-3": 17.68, "-4": 23.59}, "formation_energy_with_fermi_level_in_mid_gap_eV": -1.86, "growth_for_these_energies": {"favours_the_defect": "most", "chemical_potentials_from_elements_at_0_K_eV": {"Ta": 0.0, "Sc": -2.91}, "in_equilibrium_with": ["elemental Ta", "solid ScTaO₄ from the Materials Project"]}, "unpaired_electrons": {"+2": 0, "+1": 1, "0": 0, "-1": 1, "-2": null, "-3": 1}, "capture_of_a_carrier": {"charge_before": 1, "captures": "hole", "zero_phonon_line_eV": 4.53, "relaxation_energy_eV": 0.86, "mean_phonon_energy_meV": 81, "huang_rhys_factor": 10.6, "classical_barrier_to_nonradiative_capture_eV": 3.92, "emission_peak_if_radiative_eV": 3.67, "emission_width_at_300_K_eV": 0.65}}, "bader_charges": {"method": "Bader's partition of r²SCAN's density in our DFT code, on VASP's structures and spins, in units of e. They are usually much smaller than formal charges.", "by_the_cell's_charge": {"+2": {"guest": 3.01, "atom_that_it_replaces": 2.09, "nearest_neighbours": [{"element": "O", "count": 6, "mean_charge": -1.36, "in_the_perfect_crystal": -1.4}]}, "+1": {"guest": 2.66, "atom_that_it_replaces": 2.09, "nearest_neighbours": [{"element": "O", "count": 6, "mean_charge": -1.38, "in_the_perfect_crystal": -1.4}]}, "0": {"guest": 2.23, "atom_that_it_replaces": 2.09, "nearest_neighbours": [{"element": "O", "count": 6, "mean_charge": -1.38, "in_the_perfect_crystal": -1.4}]}, "−1": {"guest": 1.82, "atom_that_it_replaces": 2.09, "nearest_neighbours": [{"element": "O", "count": 5, "mean_charge": -1.39, "in_the_perfect_crystal": -1.4}]}, "−2": {"guest": 1.5, "atom_that_it_replaces": 2.09, "nearest_neighbours": [{"element": "O", "count": 5, "mean_charge": -1.4, "in_the_perfect_crystal": -1.4}]}, "−3": {"guest": 1.27, "atom_that_it_replaces": 2.09, "nearest_neighbours": [{"element": "O", "count": 5, "mean_charge": -1.41, "in_the_perfect_crystal": -1.4}]}}}, "second_code": {"method": "Our DFT code repeated the stable states in r²SCAN as single points on VASP's structures and spins, with its own PAW files and its own energies of the elements. It then searched each for a lower electronic state, with the spin free and the atoms held. The structures, the band edges, any change in a larger supercell and any hydrogen-like estimate are taken from the first calculation, so those aren't checked.", "levels_above_valence_band": {"(+2/+1)": {"VASP_eV": 4.53, "dft_eV": 4.57, "difference_as_percent_of_the_gap": 0.7}, "(+1/0)": {"VASP_eV": 4.64, "dft_eV": 4.65, "difference_as_percent_of_the_gap": 0.1}, "(0/−1)": {"VASP_eV": 4.98, "dft_eV": 4.97, "difference_as_percent_of_the_gap": -0.2}, "(−1/−2)": {"VASP_eV": 5.41, "dft_eV": 5.39, "difference_as_percent_of_the_gap": -0.3}, "(−2/−3)": {"VASP_eV": 5.67, "dft_eV": 5.64, "difference_as_percent_of_the_gap": -0.6}}, "formation_energy_from_the_elements_in_mid_gap": {"VASP_eV": 1.09, "dft_eV": 1.05, "difference_as_percent": -4.1}, "search_by_charge": {"+2": "It found no state more than 0.05 eV lower.", "+1": "It found no state more than 0.05 eV lower.", "0": "It found no state more than 0.05 eV lower.", "−1": "It found no state more than 0.05 eV lower.", "−2": "It found no state more than 0.05 eV lower.", "−3": "It found no state more than 0.05 eV lower."}}, "g0w0": {"method": "Our DFT code ran G₀W₀ from r²SCAN, without spin–orbit coupling, on the host's own cell, with a k-mesh of 2×2×2, and on the defect's closed shells, with the supercell's 80 sites and one k-point. A closed shell's quasiparticle gives the level with the atoms held, and our own code corrects that for the cell's size, taking its charge as a point. VASP's energy of the relaxation that follows is added where an electron leaves, and subtracted where one arrives. A level that takes several electrons at once is the mean of its steps. These levels weren't converged in the cell's size or checked against measurements, and a d or f level can depend strongly on the functional from which G₀W₀ starts.", "host's_gap_eV": 6.34, "levels": {"(+2/+1)": {"r²SCAN's_level_as_percent_of_HSE06's_gap": 80, "G₀W₀'s_level_above_its_valence_band_eV": 5.07, "as_percent_of_its_gap": 80, "steps": [{"from_charge": 2, "to_charge": 1, "G₀W₀'s_level_with_the_atoms_held_eV": 5.61, "r²SCAN's_relaxation_energy_eV": 0.49, "change_in_a_larger_supercell_eV": -0.05}]}, "(+1/0)": {"r²SCAN's_level_as_percent_of_HSE06's_gap": 82, "G₀W₀'s_level_above_its_valence_band_eV": 4.92, "as_percent_of_its_gap": 78, "steps": [{"from_charge": 0, "to_charge": 1, "G₀W₀'s_level_with_the_atoms_held_eV": 3.74, "r²SCAN's_relaxation_energy_eV": 1.21, "change_in_a_larger_supercell_eV": -0.02}]}, "(0/−1)": {"r²SCAN's_level_as_percent_of_HSE06's_gap": 87, "G₀W₀'s_level_above_its_valence_band_eV": 5.42, "as_percent_of_its_gap": 85, "steps": [{"from_charge": 0, "to_charge": -1, "G₀W₀'s_level_with_the_atoms_held_eV": 6.01, "r²SCAN's_relaxation_energy_eV": 0.6}]}}}}, "HSE06": {"method": {"name": "HSE06 supercell at one k-point, with the atoms relaxed from where r²SCAN left them after a search in PBEsol, and also from where the other hybrid did, and corrected for its size, with r²SCAN's changes of energy in a larger supercell of 160 atoms", "program": "Our DFT code, after the semilocal runs in VASP 6.6.1, with our own scripts for the search, the relaxations and the size correction", "known_error": "As it's run here, against 33 measured levels of 4d and 5d metals on a site (21 in Si or Ge), this method was 0.12 eV off on average, or 10% of the gap (32% at worst), and mostly too high, where guessing mid-gap is 26% off. Any that it didn't find in the gap (6) count as at its edge. That passed our mark. The tests of the method as it's run here weren't blind: the calculation, and our rules for which values count, were refined after results on those cases had been seen, though nothing was fitted to them."}, "values": {"host_band_gap_eV": 5.71, "stable_charges": [2, 1, 0, -1, -2], "transition_levels": [{"charges": "+2/+1", "above_valence_band_eV": 4.66, "below_conduction_band_eV": 1.06}, {"charges": "+1/0", "above_valence_band_eV": 4.82, "below_conduction_band_eV": 0.9}, {"charges": "0/-1", "above_valence_band_eV": 5.1, "below_conduction_band_eV": 0.61}, {"charges": "-1/-2", "above_valence_band_eV": 5.6, "below_conduction_band_eV": 0.12}], "capture_of_a_carrier": {"charge_before": 1, "captures": "hole", "zero_phonon_line_eV": 4.66, "relaxation_energy_eV": 1.03, "mean_phonon_energy_meV": 82, "huang_rhys_factor": 12.6, "classical_barrier_to_nonradiative_capture_eV": 3.17, "emission_peak_if_radiative_eV": 3.62, "emission_width_at_300_K_eV": 0.71}}}, "DD-RSH-CAM": {"method": {"name": "DD-RSH-CAM supercell at one k-point, with the atoms relaxed from where r²SCAN left them after a search in PBEsol, and also from where the other hybrid did, and corrected for its size, with r²SCAN's changes of energy in a larger supercell of 160 atoms", "program": "Our DFT code, after the semilocal runs in VASP 6.6.1, with our own scripts for the search, the relaxations and the size correction", "known_error": "As it's run here, against 31 measured levels of 4d and 5d metals on a site (21 in Si or Ge), this method was 0.17 eV off on average, or 13% of the gap (32% at worst), and mostly too high, where guessing mid-gap is 25% off. Any that it didn't find in the gap (6) count as at its edge. That passed our mark. It gave no value for 2 more. The tests of the method as it's run here weren't blind: the calculation, and our rules for which values count, were refined after results on those cases had been seen, though nothing was fitted to them."}, "values": {"host_band_gap_eV": 7.28, "stable_charges": [2, 1, 0, -1, -2, -3], "transition_levels": [{"charges": "+2/+1", "above_valence_band_eV": 5.46, "below_conduction_band_eV": 1.82}, {"charges": "+1/0", "above_valence_band_eV": 5.76, "below_conduction_band_eV": 1.51}, {"charges": "0/-1", "above_valence_band_eV": 6.01, "below_conduction_band_eV": 1.27}, {"charges": "-1/-2", "above_valence_band_eV": 6.58, "below_conduction_band_eV": 0.7}, {"charges": "-2/-3", "above_valence_band_eV": 6.97, "below_conduction_band_eV": 0.31}], "capture_of_a_carrier": {"charge_before": 1, "captures": "hole", "zero_phonon_line_eV": 5.46, "relaxation_energy_eV": 1.19, "mean_phonon_energy_meV": 83, "huang_rhys_factor": 14.3, "classical_barrier_to_nonradiative_capture_eV": 3.84, "emission_peak_if_radiative_eV": 4.27, "emission_width_at_300_K_eV": 0.77}}}}, "agreement": "The functionals r²SCAN, HSE06 and DD-RSH-CAM agree that this defect can turn positive (a donor level) or negative (an acceptor level), but not on its charges: in r²SCAN and DD-RSH-CAM it is stable at a charge of +2, +1, 0, −1, −2 and −3; in HSE06 at +2, +1, 0, −1 and −2. A level counts here however deep it is, and needn't dope the crystal. Of the levels that can be compared, (−1/−2) differs most: r²SCAN, HSE06 and DD-RSH-CAM put it 95%, 98% and 90% of the way up their gaps, and differ by 8% of the gap. These results aren't independent: the hybrids start from r²SCAN's structures and spins, or from each other's, and try no other charge, and r²SCAN takes HSE06's band edges.", "formation_energy_from_the_elements_in_mid_gap": {"about": "The guest comes from its element at 0 K, and any atom that it replaces returns to its own, so no compound limits their chemical potentials. The Fermi level is in the middle of HSE06's gap, and each method has its own lowest charge there. The elements have r²SCAN's structures and magnetic orders in each method, but for weak moments and moves worth under 0.05 eV, and any change that r²SCAN found in a larger supercell is added in each. Unless it's noted otherwise, the r²SCAN and rev-vdW-DF2 values are VASP's, shifted by our DFT code's difference from it on single points in r²SCAN. The HSE06 value comes from the same code and supercells as its levels, with no dispersion forces. The rev-vdW-DF2 value comes from single points in VASP on r²SCAN's structures and spins, at each charge within 0.5 eV of the lowest in r²SCAN. HSE06's and rev-vdW-DF2's formation energies haven't been checked against measurements. HSE06's value rests on elemental Sc and Ta, and a hybrid is poorly suited to a metal with partly filled d bands.", "r²SCAN": {"program": "VASP, shifted towards our DFT code", "charge": 2, "energy_eV": 1.05}, "HSE06": {"program": "our DFT code", "charge": 2, "energy_eV": 0.96, "by_charge_with_fermi_level_at_valence_band_top_eV": {"+2": -4.75, "+1": -0.09, "0": 4.72, "−1": 9.83, "−2": 15.42}}, "rev-vdW-DF2": {"program": "VASP, shifted towards our DFT code", "charge": 2, "energy_eV": 1.38}, "agreement": {"on_the_sign": "they agree", "spread_eV": 0.42, "spread_as_percent_of_the_mean_size": 37}}, "explaining_quantities": {"about": "These are for the first supercell, and the charges that came out stable, except those whose energy is only an estimate. Each functional relaxes from the last one's structure, and stops once it's predicted to gain under 8 meV more (16 in r²SCAN, after its first step), so distances may be a few hundredths of an Å off its own minimum, or still the last one's. One k-point can split bonds that should be equal, by as much as 6% for a soft centre in a narrow gap, and so a splitting of that size doesn't show a real distortion. A guest's move off its site may be false too. Orbitals are Kohn–Sham ones at the supercell's one k-point, which misses the band edges, and count from that functional's own valence-band top with no correction for the cell's charge, so they aren't transition levels. The nearest atoms needn't all be bonded.", "host_band_edges_on_r²SCAN's_structure_with_the_mean_potentials_aligned": {"r²SCAN": {"valence_band_top_eV": 0.0, "conduction_band_bottom_eV": 4.45}, "HSE06": {"valence_band_top_eV": -0.68, "conduction_band_bottom_eV": 5.02}}, "host_static_permittivity_in_r²SCAN_principal_values": [15.6, 15.6, 15.6], "r²SCAN": {"moments_and_shares": "within VASP's atomic spheres", "nearest_atoms_of_the_replaced_atom_Å": {"O": [2.08, 2.08, 2.12, 2.12, 2.16, 2.16]}, "by_charge": {"+2": {"no_atom_moved_in_this_functional": true, "nearest_atoms_Å": {"O": [1.97, 1.98, 1.98, 1.98, 2.07, 2.07]}, "guest_off_its_site_Å": 0.02, "largest_move_of_a_host_atom_Å": 0.15, "the_cell's_moment_μB": 0, "highest_filled_orbital": {"eV": -0.1, "percent_on_the_guest": 0}, "lowest_empty_orbital": {"eV": 4.34, "percent_on_the_guest": 45}}, "+1": {"nearest_atoms_Å": {"O": [1.99, 2.0, 2.04, 2.04, 2.13, 2.13]}, "guest_off_its_site_Å": 0.04, "largest_move_of_a_host_atom_Å": 0.13, "the_cell's_moment_μB": 1, "moment_on_the_guest_μB": 0.54, "highest_filled_orbital": {"eV": 3.93, "percent_on_the_guest": 60}, "lowest_empty_orbital": {"eV": 4.56, "percent_on_the_guest": 47}}, "0": {"nearest_atoms_Å": {"O": [1.99, 1.99, 2.02, 2.05, 2.15, 2.33]}, "guest_off_its_site_Å": 0.31, "largest_move_of_a_host_atom_Å": 0.23, "the_cell's_moment_μB": 0, "highest_filled_orbital": {"eV": 3.3, "percent_on_the_guest": 40}, "lowest_empty_orbital": {"eV": 4.48, "percent_on_the_guest": 51}}, "-1": {"nearest_atoms_Å": {"O": [1.98, 2.04, 2.05, 2.13, 2.22, 2.53]}, "guest_off_its_site_Å": 0.42, "largest_move_of_a_host_atom_Å": 0.24, "the_cell's_moment_μB": 1, "moment_on_the_guest_μB": 0.5, "highest_filled_orbital": {"eV": 3.83, "percent_on_the_guest": 57}, "lowest_empty_orbital": {"eV": 4.55, "percent_on_the_guest": 29}}, "-2": {"is_settled": false, "nearest_atoms_Å": {"O": [2.03, 2.04, 2.1, 2.2, 2.24, 2.65]}, "guest_off_its_site_Å": 0.49, "largest_move_of_a_host_atom_Å": 0.32, "the_cell's_moment_μB": 2, "moment_on_the_guest_μB": 0.87, "highest_filled_orbital": {"eV": 4.15, "percent_on_the_guest": 49}, "lowest_empty_orbital": {"eV": 4.7, "percent_on_the_guest": 6}}, "-3": {"nearest_atoms_Å": {"O": [2.0, 2.04, 2.12, 2.21, 2.25, 2.8]}, "guest_off_its_site_Å": 0.52, "largest_move_of_a_host_atom_Å": 0.36, "the_cell's_moment_μB": 1, "moment_on_the_guest_μB": 0.47, "highest_filled_orbital": {"eV": 4.15, "percent_on_the_guest": 42}, "lowest_empty_orbital": {"eV": 4.69, "percent_on_the_guest": 6}}}}, "HSE06": {"moments_and_shares": "Hirshfeld's and Voronoi's, in our DFT code", "nearest_atoms_of_the_replaced_atom_Å": {"O": [2.08, 2.08, 2.12, 2.12, 2.16, 2.16]}, "by_charge": {"+2": {"nearest_atoms_Å": {"O": [1.97, 1.97, 1.97, 1.97, 2.06, 2.06]}, "guest_off_its_site_Å": 0.02, "largest_move_of_a_host_atom_Å": 0.15, "the_cell's_moment_μB": 0, "highest_filled_orbital": {"eV": -0.11, "percent_on_the_guest": 0}, "lowest_empty_orbital": {"eV": 5.62, "percent_on_the_guest": 32}}, "+1": {"nearest_atoms_Å": {"O": [1.99, 2.0, 2.05, 2.05, 2.15, 2.15]}, "guest_off_its_site_Å": 0.03, "largest_move_of_a_host_atom_Å": 0.13, "the_cell's_moment_μB": 1, "moment_on_the_guest_μB": 0.65, "highest_filled_orbital": {"eV": 4.28, "percent_on_the_guest": 55}, "lowest_empty_orbital": {"eV": 5.87, "percent_on_the_guest": 6}}, "0": {"nearest_atoms_Å": {"O": [1.99, 1.99, 2.01, 2.04, 2.15, 2.37]}, "guest_off_its_site_Å": 0.31, "largest_move_of_a_host_atom_Å": 0.23, "the_cell's_moment_μB": 0, "highest_filled_orbital": {"eV": 3.8, "percent_on_the_guest": 33}, "lowest_empty_orbital": {"eV": 5.74, "percent_on_the_guest": 38}}, "-1": {"nearest_atoms_Å": {"O": [1.97, 2.04, 2.05, 2.14, 2.23, 2.57]}, "guest_off_its_site_Å": 0.41, "largest_move_of_a_host_atom_Å": 0.24, "the_cell's_moment_μB": 1, "moment_on_the_guest_μB": 0.63, "highest_filled_orbital": {"eV": 4.26, "percent_on_the_guest": 52}, "lowest_empty_orbital": {"eV": 5.82, "percent_on_the_guest": 22}}, "-2": {"nearest_atoms_Å": {"O": [2.04, 2.05, 2.11, 2.23, 2.26, 2.7]}, "guest_off_its_site_Å": 0.48, "largest_move_of_a_host_atom_Å": 0.32, "the_cell's_moment_μB": 2, "moment_on_the_guest_μB": 1.1, "highest_filled_orbital": {"eV": 4.56, "percent_on_the_guest": 46}, "lowest_empty_orbital": {"eV": 5.95, "percent_on_the_guest": 9}}}}, "DD-RSH-CAM": {"moments_and_shares": "Hirshfeld's and Voronoi's, in our DFT code", "nearest_atoms_of_the_replaced_atom_Å": {"O": [2.08, 2.08, 2.12, 2.12, 2.15, 2.15]}, "by_charge": {"+2": {"nearest_atoms_Å": {"O": [1.96, 1.96, 1.97, 1.97, 2.05, 2.05]}, "guest_off_its_site_Å": 0.03, "largest_move_of_a_host_atom_Å": 0.16, "the_cell's_moment_μB": 0, "highest_filled_orbital": {"eV": -0.11, "percent_on_the_guest": 0}, "lowest_empty_orbital": {"eV": 7.02, "percent_on_the_guest": 39}}, "+1": {"nearest_atoms_Å": {"O": [1.99, 2.0, 2.05, 2.05, 2.15, 2.15]}, "guest_off_its_site_Å": 0.03, "largest_move_of_a_host_atom_Å": 0.13, "the_cell's_moment_μB": 1, "moment_on_the_guest_μB": 0.7, "highest_filled_orbital": {"eV": 4.46, "percent_on_the_guest": 59}, "lowest_empty_orbital": {"eV": 7.3, "percent_on_the_guest": 39}}, "0": {"nearest_atoms_Å": {"O": [1.97, 1.98, 1.99, 2.02, 2.18, 2.61]}, "guest_off_its_site_Å": 0.4, "largest_move_of_a_host_atom_Å": 0.21, "the_cell's_moment_μB": 0, "highest_filled_orbital": {"eV": 4.08, "percent_on_the_guest": 39}, "lowest_empty_orbital": {"eV": 7.13, "percent_on_the_guest": 40}}, "-1": {"nearest_atoms_Å": {"O": [1.96, 2.05, 2.05, 2.14, 2.23, 2.63]}, "guest_off_its_site_Å": 0.43, "largest_move_of_a_host_atom_Å": 0.23, "the_cell's_moment_μB": 1, "moment_on_the_guest_μB": 0.69, "highest_filled_orbital": {"eV": 4.63, "percent_on_the_guest": 56}, "lowest_empty_orbital": {"eV": 7.34, "percent_on_the_guest": 27}}, "-2": {"nearest_atoms_Å": {"O": [2.03, 2.06, 2.12, 2.24, 2.28, 2.73]}, "guest_off_its_site_Å": 0.48, "largest_move_of_a_host_atom_Å": 0.32, "the_cell's_moment_μB": 2, "moment_on_the_guest_μB": 1.23, "highest_filled_orbital": {"eV": 5.06, "percent_on_the_guest": 53}, "lowest_empty_orbital": {"eV": 7.51, "percent_on_the_guest": 14}}, "-3": {"nearest_atoms_Å": {"O": [2.01, 2.07, 2.13, 2.25, 2.3, 2.9]}, "guest_off_its_site_Å": 0.55, "largest_move_of_a_host_atom_Å": 0.37, "the_cell's_moment_μB": 1, "moment_on_the_guest_μB": 0.74, "highest_filled_orbital": {"eV": 5.29, "percent_on_the_guest": 26}, "lowest_empty_orbital": {"eV": 7.5, "percent_on_the_guest": 7}}}}}, "structure": {"host": {"relaxed_in": "r²SCAN", "relaxed_by": "our DFT code", "cell": {"a": 9.834}, "sites": [["Sc", "8a", 0, 0, 0], ["Sc", "24d", 0.2859, 0, 0.25], ["O", "48e", 0.0955, 0.1415, 0.6312]], "starting_structure": "a measured one from the Crystallography Open Database"}, "defect_in_r²SCAN": {"supercell_vectors_Å": [[0.0, 0.0, -9.834], [0.0, 9.834, 0.0], [9.834, 0.0, 0.0]], "the_16_nearest_atoms_from_the_guest_by_charge_Å": {"+2": [["O", 0.61, 1.22, -1.42], ["O", -1.47, -0.86, -1.0], ["O", 0.61, -1.22, 1.43], ["O", -1.47, 0.87, 1.01], ["O", 1.12, -1.33, -1.12], ["O", 1.12, 1.33, 1.12], ["Sc", 2.14, 0.0, -2.49], ["Sc", -0.37, -2.12, -2.49], ["Sc", 2.14, 0.01, 2.5], ["Sc", 2.12, -2.5, 0.36], ["Sc", -0.37, 2.13, 2.49], ["Sc", 2.12, 2.5, -0.35], ["O", 3.36, 0.95, -1.06], ["O", 3.36, -0.94, 1.07], ["Sc", -2.85, 0.03, -2.48], ["Sc", -2.85, -0.02, 2.49]], "+1": [["O", 0.58, -1.24, 1.45], ["O", 0.58, 1.24, -1.45], ["O", -1.51, 0.91, 1.02], ["O", -1.51, -0.9, -1.03], ["O", 1.1, -1.4, -1.17], ["O", 1.11, 1.4, 1.17], ["Sc", 2.1, 0.02, 2.46], ["Sc", 2.09, -0.02, -2.47], ["Sc", 2.08, -2.46, 0.34], ["Sc", 2.09, 2.47, -0.34], ["Sc", -0.4, 2.13, 2.48], ["Sc", -0.4, -2.12, -2.49], ["O", 3.34, -0.94, 1.07], ["O", 3.34, 0.94, -1.07], ["Sc", -0.42, -2.83, 2.46], ["Sc", -2.86, -0.01, 2.46]], "0": [["O", -1.38, 1.2, 0.8], ["O", 0.94, -1.04, 1.42], ["O", -1.37, -0.53, -1.38], ["O", 1.18, -1.14, -1.23], ["O", 1.2, 1.5, 0.97], ["O", 0.73, 1.47, -1.66], ["Sc", 2.26, -2.27, 0.21], ["Sc", 2.29, 0.26, 2.33], ["Sc", -0.27, -1.86, -2.69], ["Sc", -0.25, 2.36, 2.3], ["Sc", -0.37, -2.52, 2.14], ["Sc", -2.55, -2.09, -0.46], ["Sc", 2.18, 0.26, -2.62], ["Sc", -2.64, 0.15, 2.21], ["Sc", 2.16, 2.67, -0.52], ["O", -1.3, -1.05, 3.27]], "-1": [["O", -1.31, -0.46, -1.41], ["O", -1.33, 1.34, 0.76], ["O", 1.05, -0.99, 1.46], ["O", 1.31, -1.06, -1.3], ["O", 1.28, 1.56, 0.93], ["O", 0.86, 1.6, -1.76], ["Sc", 2.31, -2.18, 0.16], ["Sc", -0.3, -2.42, 2.08], ["Sc", -2.46, -2.02, -0.48], ["Sc", -0.17, -1.79, -2.71], ["Sc", -2.5, 0.21, 2.12], ["Sc", 2.36, 0.34, 2.27], ["Sc", -0.17, 2.43, 2.24], ["Sc", 2.26, 0.33, -2.65], ["Sc", 2.23, 2.72, -0.57], ["O", -1.21, -0.99, 3.27]], "-2, not settled": [["O", -1.3, -0.45, -1.49], ["O", -1.36, 1.41, 0.58], ["O", 1.12, -1.04, 1.44], ["O", 1.34, -1.05, -1.4], ["O", 1.33, 1.6, 0.83], ["O", 0.91, 1.64, -1.88], ["Sc", -0.27, -2.41, 1.99], ["Sc", 2.32, -2.14, 0.08], ["Sc", -2.44, 0.21, 2.0], ["Sc", -2.44, -2.0, -0.57], ["Sc", -0.16, 2.41, 2.12], ["Sc", 2.37, 0.35, 2.17], ["Sc", -0.15, -1.76, -2.76], ["O", -1.2, -1.0, 3.2], ["Sc", 2.27, 0.34, -2.73], ["Sc", 2.25, 2.73, -0.67]], "-3": [["O", -1.29, -0.36, -1.49], ["O", -1.34, 1.43, 0.58], ["O", 1.12, -1.02, 1.48], ["O", 1.45, -0.89, -1.41], ["O", 1.34, 1.62, 0.81], ["O", 0.97, 1.75, -1.96], ["Sc", 2.24, -2.11, 0.06], ["Sc", -0.3, -2.37, 1.95], ["Sc", -2.39, -1.95, -0.56], ["Sc", -2.41, 0.23, 1.99], ["Sc", -0.11, -1.71, -2.67], ["Sc", -0.15, 2.43, 2.1], ["Sc", 2.38, 0.38, 2.15], ["O", -1.19, -0.98, 3.22], ["Sc", 2.29, 0.41, -2.75], ["Sc", 2.25, 2.78, -0.68]]}}}, "notes": {"on all the methods": ["Charges from +2 to −4 were calculated, in a supercell of 80 atoms whose images lie 9.8 Å apart. There, at one mean-value k-point, away from Γ, VASP relaxed 105 defect structures with PBEsol, and then, with r²SCAN, the best at each charge that the defect held. A relaxation stops, often at its first step in the second functional, once it is predicted to gain under 4 meV more in the first or 8 meV in the second (16 after its first step), and that gain is counted. One that runs out of steps may have up to 50 meV left. The size correction (after Kumagai and Oba) uses a static permittivity of 15.6. Of the structures in PBEsol, 52 began from random distortions on the reported site, at charges of +2, +1, 0, −1, −2, −3 and −4. Where PBEsol left other forms near the best there, the lowest few were relaxed in r²SCAN too. Last, two in PBEsol began from the best structure of a nearby charge. That stage found no clearly lower state that is counted. Since the first supercell's size can decide between close structures, one more of them, at a charge of −1, was relaxed in r²SCAN in a larger one too. No clearly lower state came of that. Each of two sites of Sc had its own search through the charges. The numbers here are for the site Sc2, on which the defect costs least in r²SCAN, to within 0.05 eV, at a charge of 0.", "The levels on the other site are only for information, and are from r²SCAN's energies in the first supercell, counted from HSE06's valence-band top. On Sc1 it costs 0.19 eV more in mid-gap, and has (+2/+1) at 4.18 eV; (+1/0) at 4.91 eV.", "Only the nearest neighbours are listed, so longer bonds may be left out.", "An element's sites are numbered in the order in which the structure lists them.", "Every value leaves out spin–orbit coupling, which in r²SCAN hardly changes the host's gap. It is strong in the 5d shell of Ta, so any level or spin that involves that shell is less sure.", "The host was relaxed with its symmetry kept. On a coarser k-mesh that both codes took, VASP's gap with the supercell's PAW files differs from our DFT code's in HSE06 by −0.010 eV (−0.2%), and in DD-RSH-CAM by +0.015 eV (+0.2%).", "DD-RSH-CAM's share of exact exchange comes from the electronic permittivity in r²SCAN, and wasn't made self-consistent. Fitted to the screening in the random-phase approximation on r²SCAN's bands, its inverse range is 1.45 Å⁻¹.", "The search can still miss a lower structure. In 91 settled defects of a random sample, twelve further random starting structures at each charge that they held lowered the least energy at some Fermi level by over 0.1 eV in 11, in r²SCAN's first supercell. The median of those falls was 0.4 eV (17% of the gap), and the largest 1.9 eV. Counting unstable charges too, 27 of 424 states fell by over 0.1 eV. This record's values include no such further random structures.", "To scale any error here, 0.1 eV is 1.8% of this crystal's gap in HSE06. The tests and other runs of ours that the methods' notes cite mostly used earlier builds of the programs."], "on r²SCAN": ["Aligned by the mean electrostatic potential, HSE06's valence-band top lies 0.68 eV below r²SCAN's, and its conduction-band bottom 0.57 eV above r²SCAN's, whose gap is 4.45 eV with the supercell's settings. Unless it is said below, a deep level stays put while those edges move, so its depth changes by that edge's shift.", "With r²SCAN, VASP also relaxed the states that are stable or nearly so in a larger supercell, of 160 atoms whose images lie 13.9 Å apart, and corrected them likewise. That changed their energies by +0.06 eV at +2, +0.01 eV at +1, −0.01 eV at 0, −0.01 eV at −1, +0.04 eV at −2 and +0.13 eV at −3. One more state was run in that cell, but at a charge of −4, a carrier that was held in the first cell didn't stay localised there by our test, which can be too strict, so its energy is less sure. The results include those changes, while the structures and the relaxation that follows a capture are the first cell's. Any other charge takes the change of the nearest one that was repeated. Counting from the valence-band top, the first cell alone gave (+2/+1) at 4.59 eV; (+1/0) at 4.66 eV; (0/−1) at 4.97 eV; (−1/−2) at 5.37 eV; (−2/−3) at 5.59 eV.", "At a charge of +2, it has 6 O at 1.97 to 2.07 Å, where Sc had 6 O at 2.08 to 2.16 Å. At a charge of +1, with one unpaired electron and 68% of the atoms' spin on one Ta, it has 6 O at 1.99 to 2.13 Å, where Sc had 6 O at 2.08 to 2.16 Å. At a charge of 0, it has 6 O at 1.99 to 2.33 Å, where Sc had 6 O at 2.08 to 2.16 Å, and lies 0.3 Å off the site. At a charge of −1, with one unpaired electron and 67% of the atoms' spin on one Ta, it has 5 O at 1.98 to 2.22 Å, where Sc had 6 O at 2.08 to 2.16 Å (of which 1 O is now 2.53 Å away), and lies 0.4 Å off the site. At a charge of −2, with two unpaired electrons and 58% of the atoms' spin on one Ta, it has 5 O at 2.03 to 2.24 Å, where Sc had 6 O at 2.08 to 2.16 Å (of which 1 O is now 2.65 Å away), and lies 0.5 Å off the site.", "At a charge of +1 the defect can capture a hole from the valence-band top, which frees 4.53 eV. The atoms then move, by 1.0 amu^½ Å in mass-weighted distance, and give 0.86 eV to phonons, so the emission peaks at 3.67 eV. Of that relaxation, 0.36 eV is the correction for the cell's size, mostly for the ions' polarisation beyond it. The motion and its forces are only those within the cell. By the forces that set off that motion, the phonons' mean energy is 81 meV, and so the Huang–Rhys factor is 11. That makes the band 0.62 eV wide at half its height in the cold, and 0.65 eV at 300 K. The two states' parabolas cross 3.9 eV up, which is the classical barrier to capture without light. Any error in HSE06's gap passes into these energies. Stiff modes rule the phonons' mean energy, so the Huang–Rhys factor is a lower bound. This isn't the light of a transition within Ta's own d or f shells, which wasn't calculated. The hole is taken from its band's edge, though by this method it first traps itself in this crystal, by 0.43 eV, which would lower the zero-phonon line by as much. In our tests of an earlier version of this method in GaN, emission peaks were 0.15 to 0.9 eV too low, or 4 to 26% of its gap.", "Where Ta has a partly filled d or f shell, its levels are less sure, since r²SCAN misplaces such a shell. The spin isn't settled, since in the first supercell, with no unpaired electrons the charge of −2 lies only about 0.01 eV higher than with two. That near the conduction-band bottom, and at so high a charge, (−1/−2) and (−2/−3) may not lie in the gap at all, given the error of the correction for the cell's size.", "O₂ is taken as no richer than at 1000 K and 1 bar, and all else is at 0 K. With the Fermi level less than 3.78 eV above the valence-band top its energy is below zero, so it would form until it had pushed the Fermi level back.", "At a charge of −4, where it isn't stable, the last carriers may be the band's own, which only so small a cell holds near the defect. The level (−1/−2) lies inside r²SCAN's own conduction band, and would leave the gap if it moved with that edge to HSE06's. The level (−2/−3) lies inside r²SCAN's own conduction band, and would leave the gap if it moved with that edge to HSE06's. The charge +1 is stable by only 0.06 eV, which is within this method's error, so it may not be stable at all. Its structure at a charge of −3 isn't described here, and may differ by bonds that are broken or made. HSE06 often makes so wide a gap too narrow, by a few tenths of an eV or, in the widest, by over 2 eV, so levels may lie further from one edge or both than is given, and one just inside the true gap may be missed. The edges' error also passes into the formation energies of charged states, and of those with a shallow or localised carrier.", "The chemical potentials rest on energies at 0 K in r²SCAN, by our DFT code, of the elements, the host and any competing phases, each relaxed within its symmetry and searched for lower magnetic states in small cells. Those phases were picked from lists of known and predicted crystals by earlier calculations and learned potentials' estimates, so one may have been missed. Unmeasured cells that seem to be only the host with a little of the guest weren't counted."], "on HSE06": ["Our DFT code then relaxed the perfect cell and eleven of the defect's structures in HSE06, on the same lattice. The perfect cell's atoms moved by up to 0.01 Å, which gained 0.01 eV, and the defect's structures were given the same moves beforehand. The valence-band top and the gap of 5.71 eV are HSE06's by our DFT code for the crystal's own cell, whose atoms were relaxed likewise, but on a k-mesh and with its symmetry kept. That widened the gap by 0.02 eV.", "At each structure's end our DFT code searched for a lower electronic state, with the net spin free. The atoms were held in that search, so it can miss a state that is lower only once they have moved. For the states that count it found none more than 0.03 eV lower.", "At a charge of 0 the defect was also relaxed from the structure and spin that it has in DD-RSH-CAM, which gave no clearly lower state that it holds tightly.", "With r²SCAN, VASP also relaxed the states that are stable or nearly so in a larger supercell, of 160 atoms whose images lie 13.9 Å apart, and corrected them likewise. That changed their energies by +0.06 eV at +2, +0.01 eV at +1, −0.01 eV at 0, −0.01 eV at −1, +0.04 eV at −2 and +0.13 eV at −3. One more state was run in that cell, but at a charge of −4, a carrier that was held in the first cell didn't stay localised there by our test, which can be too strict, so its energy is less sure. HSE06 wasn't run in that cell, and its energies at those charges are given the same changes. Any other charge takes the change of the nearest one that was repeated.", "As the Fermi level rises through the gap, the defect's charge goes from +2 to +1, then 0, then −1, then −2. (+2/+1) lies 4.66 eV above the valence-band top and 1.06 eV below the conduction-band bottom. (+1/0) lies 4.82 eV above the valence-band top and 0.90 eV below the conduction-band bottom. (0/−1) lies 5.10 eV above the valence-band top and 0.61 eV below the conduction-band bottom. (−1/−2) lies 5.60 eV above the valence-band top and 0.12 eV below the conduction-band bottom.", "Counting from the valence-band top, the study from r²SCAN's energies, in HSE06's gap of 5.69 eV on r²SCAN's structure, has (+2/+1) at 4.53 eV; (+1/0) at 4.64 eV; (0/−1) at 4.98 eV; (−1/−2) at 5.41 eV; (−2/−3) at 5.68 eV.", "At a charge of +2, it has 6 O at 1.97 to 2.06 Å, where Sc had 6 O at 2.08 to 2.15 Å. At a charge of +1, with one unpaired electron and 65% of the atoms' spin on one Ta, it has 6 O at 1.99 to 2.15 Å, where Sc had 6 O at 2.08 to 2.15 Å. At a charge of 0, it has 6 O at 1.99 to 2.37 Å, where Sc had 6 O at 2.08 to 2.15 Å, and lies 0.3 Å off the site. At a charge of −1, with one unpaired electron and 63% of the atoms' spin on one Ta, it has 5 O at 1.97 to 2.23 Å, where Sc had 6 O at 2.08 to 2.15 Å (of which 1 O is now 2.57 Å away), and lies 0.4 Å off the site. At a charge of −2, with two unpaired electrons and 55% of the atoms' spin on one Ta, it has 5 O at 2.04 to 2.26 Å, where Sc had 6 O at 2.08 to 2.15 Å (of which 1 O is now 2.70 Å away), and lies 0.5 Å off the site.", "The defect's own relaxation in HSE06 gained 0.01 eV at +2, 0.02 eV at +1, 0.02 eV at 0, 0.03 eV at −1, 0.05 eV at −2, 0.04 eV at −3 and 0.09 eV at −4.", "At a charge of +1 the defect can capture a hole from the valence-band top, which frees 4.66 eV. The atoms then move, by 1.1 amu^½ Å in mass-weighted distance, and give 1.03 eV to phonons, so the emission peaks at 3.62 eV. Of that relaxation, 0.38 eV is the correction for the cell's size, mostly for the ions' polarisation beyond it. The motion and its forces are only those within the cell. By the forces that set off that motion, the phonons' mean energy is 82 meV, and so the Huang–Rhys factor is 13. That makes the band 0.69 eV wide at half its height in the cold, and 0.71 eV at 300 K. The two states' parabolas cross 3.2 eV up, which is the classical barrier to capture without light. Any error in HSE06's gap passes into these energies. Stiff modes rule the phonons' mean energy, so the Huang–Rhys factor is a lower bound. This isn't the light of a transition within Ta's own d or f shells, which wasn't calculated. This hybrid's light, as it's calculated here, wasn't checked against measurement.", "Where Ta has a partly filled d or f shell, its levels are less sure, since its starting structures and spins come from semilocal functionals, and a hybrid too can misplace such a shell. That near the conduction-band bottom, and at so high a charge, (−1/−2) may not lie in the gap at all, given the error of the correction for the cell's size.", "The charge +1 is stable by only 0.08 eV, which is within this method's error, so it may not be stable at all. HSE06 often makes so wide a gap too narrow, by a few tenths of an eV or, in the widest, by over 2 eV, so levels may lie further from one edge or both than is given, and one just inside the true gap may be missed."], "on DD-RSH-CAM": ["Our DFT code then relaxed the perfect cell and eleven of the defect's structures in DD-RSH-CAM, on the same lattice. The perfect cell's atoms moved by up to 0.01 Å, which gained 0.05 eV, and the defect's structures were given the same moves beforehand. The valence-band top and the gap of 7.28 eV are DD-RSH-CAM's by our DFT code for the crystal's own cell, whose atoms were relaxed likewise, but on a k-mesh and with its symmetry kept. That widened the gap by 0.05 eV. DD-RSH-CAM's share of exact exchange falls from 100% at short range to 24% at long range, which is the inverse of the crystal's electronic permittivity, and is half way between at 0.3 Å.", "At each structure's end our DFT code searched for a lower electronic state, with the net spin free. The atoms were held in that search, so it can miss a state that is lower only once they have moved. For the states that count it found none more than 0.03 eV lower.", "At a charge of 0 the defect was also relaxed from the structure and spin that it has in HSE06, which gave no clearly lower state that it holds tightly.", "With r²SCAN, VASP also relaxed the states that are stable or nearly so in a larger supercell, of 160 atoms whose images lie 13.9 Å apart, and corrected them likewise. That changed their energies by +0.06 eV at +2, +0.01 eV at +1, −0.01 eV at 0, −0.01 eV at −1, +0.04 eV at −2 and +0.13 eV at −3. One more state was run in that cell, but at a charge of −4, a carrier that was held in the first cell didn't stay localised there by our test, which can be too strict, so its energy is less sure. DD-RSH-CAM wasn't run in that cell, and its energies at those charges are given the same changes. Any other charge takes the change of the nearest one that was repeated.", "As the Fermi level rises through the gap, the defect's charge goes from +2 to +1, then 0, then −1, then −2, then −3. (+2/+1) lies 5.46 eV above the valence-band top and 1.82 eV below the conduction-band bottom. (+1/0) lies 5.76 eV above the valence-band top and 1.51 eV below the conduction-band bottom. (0/−1) lies 6.01 eV above the valence-band top and 1.27 eV below the conduction-band bottom. (−1/−2) lies 6.58 eV above the valence-band top and 0.70 eV below the conduction-band bottom. (−2/−3) lies 6.97 eV above the valence-band top and 0.31 eV below the conduction-band bottom.", "Counting from the valence-band top, the study from r²SCAN's energies, in HSE06's gap of 5.7 eV, has (+2/+1) at 4.53 eV; (+1/0) at 4.64 eV; (0/−1) at 4.98 eV; (−1/−2) at 5.41 eV; (−2/−3) at 5.68 eV. That puts (+2/+1) 1.16 eV, (+1/0) 1.05 eV, (0/−1) 0.72 eV, (−1/−2) 0.28 eV and (−2/−3) 0.02 eV below HSE06's conduction-band bottom.", "At a charge of +2, it has 6 O at 1.96 to 2.05 Å, where Sc had 6 O at 2.08 to 2.15 Å. At a charge of +1, with one unpaired electron and 70% of the atoms' spin on one Ta, it has 6 O at 1.99 to 2.15 Å, where Sc had 6 O at 2.08 to 2.15 Å. At a charge of 0, it has 5 O at 1.97 to 2.18 Å, where Sc had 6 O at 2.08 to 2.15 Å (of which 1 O is now 2.61 Å away), and lies 0.4 Å off the site. At a charge of −1, with one unpaired electron and 69% of the atoms' spin on one Ta, it has 5 O at 1.96 to 2.23 Å, where Sc had 6 O at 2.08 to 2.15 Å (of which 1 O is now 2.63 Å away), and lies 0.4 Å off the site. At a charge of −2, with two unpaired electrons and 62% of the atoms' spin on one Ta, it has 5 O at 2.03 to 2.28 Å, where Sc had 6 O at 2.08 to 2.15 Å (of which 1 O is now 2.73 Å away), and lies 0.5 Å off the site.", "The defect's own relaxation in DD-RSH-CAM gained 0.03 eV at +2, 0.03 eV at +1, 0.08 eV at 0, 0.07 eV at −1, 0.11 eV at −2, 0.11 eV at −3 and 0.19 eV at −4.", "At a charge of +1 the defect can capture a hole from the valence-band top, which frees 5.46 eV. The atoms then move, by 1.2 amu^½ Å in mass-weighted distance, and give 1.19 eV to phonons, so the emission peaks at 4.27 eV. Of that relaxation, 0.39 eV is the correction for the cell's size, mostly for the ions' polarisation beyond it. The motion and its forces are only those within the cell. By the forces that set off that motion, the phonons' mean energy is 83 meV, and so the Huang–Rhys factor is 14. That makes the band 0.74 eV wide at half its height in the cold, and 0.77 eV at 300 K. The two states' parabolas cross 3.8 eV up, which is the classical barrier to capture without light. Any error in DD-RSH-CAM's gap passes into these energies. Stiff modes rule the phonons' mean energy, so the Huang–Rhys factor is a lower bound. This isn't the light of a transition within Ta's own d or f shells, which wasn't calculated. This hybrid's light, as it's calculated here, wasn't checked against measurement.", "Where Ta has a partly filled d or f shell, its levels are less sure, since its starting structures and spins come from semilocal functionals, and a hybrid too can misplace such a shell.", "In our tests on oxides of Zn, Cd or main-group metals, DD-RSH-CAM's gap was usually wider than the measured one, in nine of them by 0.7 eV on average. So this gap may be too wide, and levels may lie nearer one edge or both than is given."]}, "run_times": ["HSE06 single point, with a search for lower states, in our DFT code (80 atoms): 18 s on one H200.", "HSE06 relaxation, with a search for lower states, in our DFT code (80 atoms): 15 s on one H200.", "HSE06 band edges of the host in our DFT code (40 atoms): 44 s on 16 vCPUs (AMD EPYC).", "HSE06 relaxation of the host's own cell in our DFT code (40 atoms): 368 s on 8 vCPUs (Intel Xeon).", "HSE06 band edges of the host in our DFT code (40 atoms): 79 s on 8 vCPUs (AMD EPYC).", "HSE06 relaxation, with a search for lower states, in our DFT code, 11 runs (80 atoms): 725 to 3,180 s each on 8 vCPUs (AMD EPYC, Intel Xeon).", "DD-RSH-CAM single point, with a search for lower states, in our DFT code, 2 runs (80 atoms): 412 to 509 s each on 8 vCPUs (AMD EPYC, Intel Xeon).", "DD-RSH-CAM relaxation, with a search for lower states, in our DFT code, 12 runs (80 atoms): 453 to 12,515 s each on 8 vCPUs (AMD EPYC, Intel Xeon).", "DD-RSH-CAM band edges of the host in our DFT code, 2 runs (40 atoms): 67 to 193 s each on 16 vCPUs (AMD EPYC, Intel Xeon).", "DD-RSH-CAM relaxation of the host's own cell in our DFT code (40 atoms): 847 s on 8 vCPUs (Intel Xeon).", "HSE06 single point, with a search for lower states, in our DFT code (80 atoms): 501 s on 8 vCPUs (Intel Xeon).", "HSE06 single point of a reference in our DFT code, 2 runs (1 to 2 atoms): 27 to 34 s each on 8 vCPUs (AMD EPYC).", "r²SCAN single point, with a search for lower states, in our DFT code, 7 runs (80 atoms): 55 to 309 s each on 8 vCPUs (AMD EPYC, Intel Xeon).", "r²SCAN single point of a reference in our DFT code, 2 runs (1 to 2 atoms): 4 to 11 s each on 8 vCPUs (AMD EPYC).", "G₀W₀ of the host in our DFT code (40 atoms): 17 s on 16 vCPUs (AMD EPYC).", "G₀W₀ of a doped supercell in our DFT code, 2 runs (80 atoms): 128 to 139 s each on 16 vCPUs (Intel Xeon)."]}